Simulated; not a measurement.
{"formula": "Ba2NpVS6", "space_group": "C2/m", "property": "band gap", "method": {"name": "HSE06, without phonons or spin–orbit coupling", "program": "dft", "known_error": "We have no test on such magnets, and in our tests on four magnetic dioxides of actinides HSE06 missed the measured gap by 0.3 eV on average."}, "notes": ["The least direct gap is taken within one spin.", "HSE06's band edges were sought on its k-mesh, at points where the ground state's bands lie at or near their edges, and where its own levels pointed to a narrower gap. So a place that symmetry doesn't fix is usually taken from those bands, and is only rough.", "HSE06 can open a false gap in a magnetic chalcogenide, pnictide or intermetallic compound of V, Cr, Fe, Co or Ni that is really a metal, or make a real gap far too wide: in one of our tests three times the measured one.", "HSE06 with spin–orbit coupling isn't set up here for magnets.", "Spin–orbit coupling, which is left out, splits a partly filled f shell, and may change this gap markedly.", "Coordinates of k are in the reciprocal axes of the conventional cell.", "The remaining notes are on the crystal's structure and ground state.", "A partly filled 5f shell has several states in r²SCAN, and a calculation can end in one that is up to 0.1 eV per atom above the lowest, with another gap and another ranking of the magnetic orders.", "The ground state's moments on neptunium are the spins alone, without the orbital moments that spin–orbit coupling brings. The real moments on neptunium, and their order, may be quite different, or they may vanish.", "r²SCAN puts the filled 5f levels of neptunium too high and the empty ones too low, which can close a gap, and then makes its magnetic order unreliable.", "r²SCAN can give a metal moments that are too large, or that the real one lacks, and can choose the wrong order."], "caution": "The crystal's structure or ground state is in some doubt; see the notes after the results.", "values": {"band_gap_eV": 0.99, "gap_type": "indirect", "valence_top_at": "near k = (0.5, 0, 0)", "conduction_bottom_at": "near k = (0, 0.5, 0.25)", "least_direct_gap_eV": 1.09, "least_direct_gap_at": "zone-boundary point k = (0.5, 0.5, −0.5)", "band_gap_with_spin_orbit_eV": null}, "structure": {"cell": {"a": 12.11, "b": 6.986, "c": 7.118, "beta": 126}, "sites": [["Ba", "4i", 0.2471, 0, 0.7435], ["Np", "2a", 0, 0, 0], ["V", "2d", 0, 0.5, 0.5], ["S", "4i", 0.263, 0, 0.2042], ["S", "8j", 0.0304, 0.2584, 0.2875]], "relaxed_in": "r²SCAN", "starting_structure": "a calculated one from the Alexandria database"}, "ground_state": {"method": "r²SCAN", "program": "dft", "energy_above_hull_meV_per_atom": 76, "band_gap_eV": 0.0, "band_gap_with_spin_orbit_eV": 0.0, "magnetic_order": "ferromagnetic"}, "notes_on_the_results": {"notes": ["Both edges belong to the majority spin.", "The structure was relaxed as a metal's, since r²SCAN leaves it no gap.", "The remaining notes are on the crystal's structure and ground state.", "The ground state's bands, in r²SCAN, touch or overlap only slightly, and that functional can close a real gap."]}, "run_times": {"this_property": ["HSE06 single point with band energies, 2 runs (10 atoms, 4×4×4 k-mesh, bands at 8 k-points, spin-polarised): 7.1 to 8.9 min each on 16 vCPUs (AMD EPYC).", "PBEsol+U single point, 6 runs (10 atoms, 16 k-points, spin-polarised): 4 to 13 s each on 4 vCPUs (AMD EPYC), summing to 44 s.", "PBEsol+U search for the lowest filling of the orbitals (10 atoms, 16 k-points, spin-polarised, light settings): 39 s on 4 vCPUs (AMD EPYC).", "Together these used 4.4 vCPU-hours."]}}